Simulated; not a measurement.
{"formula": "BaCaSnSb2", "space_group": "Cmc2_1", "property": "second-order optical susceptibility", "method": {"name": "r²SCAN perturbation theory to third order, for the electrons at low frequency with the ions held, on the structure from r²SCAN+rVV10", "program": "The DFT code, with our own scripts for the figures over directions", "known_error": "The error of these figures isn't known, since our tests against measurement counted no such run."}, "notes": ["The response has local fields but no excitons, and keeps r²SCAN's own gap, which is about 0.4 eV on its k-mesh, though a mesh can miss the band edges.", "A direction in square brackets is a lattice vector's.", "If spin–orbit coupling, which this response leaves out, makes the real gap narrower than r²SCAN's is without it, the electrons' response is probably larger, and if it closes or inverts the gap these values don't hold.", "The remaining notes are on the crystal's structure and ground state.", "The ground state's two gaps alone don't show whether spin–orbit coupling has inverted the bands.", "With spin–orbit coupling a gap in r²SCAN+rVV10 is usually too narrow, unless the bands are inverted, so it needn't be nearer the real one than the gap without."], "caution": "Some of these results are doubtful; see the notes after them.", "structure": {"cell": {"a": 4.923, "b": 20.054, "c": 7.078}, "sites": [["Ba", "4a", 0, 0.2084, 0], ["Ca", "4a", 0, 0.4261, 0.107], ["Sn", "4a", 0, 0.0443, 0.2737], ["Sb", "4a", 0, 0.1671, 0.5112], ["Sb", "4a", 0, 0.4176, 0.5556]], "relaxed_in": "r²SCAN+rVV10", "starting_structure": "a calculated one from the Open Quantum Materials Database"}, "values": {"powder_d_pm_per_V": null, "largest_d_with_pump_and_harmonic_polarised_alike_pm_per_V": null}, "ground_state": {"method": "r²SCAN+rVV10", "program": "dft", "energy_above_hull_meV_per_atom": 62, "magnetic_order": "none"}, "notes_on_the_results": {"notes": ["This run failed a check, so its figures are only in these notes, as calculated, and aren't given as values. In r²SCAN+rVV10 the gap is only 0.27 eV, under our limit of 0.3 eV, below which a response of third order may be far off. In r²SCAN+rVV10 the least direct gap is only 0.27 eV, under our limit of 0.7 eV, below which a response of third order depends strongly on the gap, and may not be converged.", "d = χ⁽²⁾/2 in pm/V, with x, y and z along a, b and c: d₃₁ = +4230, d₃₃ = +744, d₃₂ = +283, and symmetry gives the rest.", "Kurtz and Perry's root mean square over orientations, as for a powder, is 2863 pm/V. With the pump and its harmonic polarised alike, d reaches 5034 pm/V, along [201].", "The electrons' refractive index at low frequency is 5.599 for light polarised along a, 3.600 along b and 4.000 along c. Miller's ratio, the powder's d over the cube of the mean susceptibility of 19.1, is 0.410 pm/V. The run bounds its own numerical error at 1.88 pm/V in an entry of d.", "The remaining notes are on the crystal's structure and ground state.", "In r²SCAN+rVV10, a gap as narrow as this crystal's is often half the real one, or less."]}, "run_times": {"this_property": ["r²SCAN DFPT Raman tensors and χ⁽²⁾ with their ground state (10 atoms, 36 k-points, 288-point k-mesh for the density and further k-points of its own for the field's response): 99 min on 16 vCPUs (Intel Xeon)."]}}